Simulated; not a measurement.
{"formula": "SrCa4O5", "space_group": "C2/m", "property": "point defect", "of": {"defect": "Ca on Sr's site"}, "method": {"name": "r²SCAN supercell at one k-point, searched from several starting structures in PBEsol, corrected for its size, and set against HSE06's band edges", "program": "VASP 6.6.1, with our DFT code for the band edges and the permittivity, and pydefect 0.10.1 for the correction"}, "notes": ["Charges from +2 to −2 were calculated, in a supercell of 80 atoms whose images lie 10.9 Å apart. There, at one mean-value k-point, away from Γ, VASP relaxed 17 defect structures with PBEsol, and then, with r²SCAN, the best at each charge that the defect held. A relaxation stops, often at its first step in the second functional, once it is predicted to gain under 4 meV more in the first or 8 meV in the second, and that gain is counted. One that runs out of steps may have up to 50 meV left. The size correction (after Kumagai and Oba) uses a static permittivity of 15.0 to 16.1 by axis.", "O₂ is taken as no richer than at 1000 K and 1 bar, and all else is at 0 K.", "An electron that might trap itself beside it wasn't sought. Only the nearest neighbours are listed, so longer bonds may be left out. HSE06 often makes so wide a gap too narrow, by a few tenths of an eV or, in the widest, by over 2 eV, so levels may lie further from one edge or both than is given, and one just inside the true gap may be missed. The edges' error also passes into the formation energies of charged states, and of those with a shallow or localised carrier.", "The remaining notes are on the crystal's structure and ground state.", "The gap in r²SCAN is typically 20 to 30% too narrow, by our tests."], "caution": "Some of these results are doubtful; see the notes after them.", "structure": {"cell": {"a": 11.429, "b": 3.44, "c": 8.452, "beta": 119.49}, "sites": [["Sr", "2a", 0, 0, 0], ["Ca", "4i", 0.1979, 0, 0.7962], ["Ca", "4i", 0.399, 0, 0.5952], ["O", "2c", 0, 0, 0.5], ["O", "4i", 0.2039, 0, 0.3082], ["O", "4i", 0.3951, 0, 0.1074]], "relaxed_in": "r²SCAN", "starting_structure": "a calculated one from the Alexandria database"}, "values": {"host_band_gap_eV": 5.16, "stable_charges": [0], "transition_levels": [], "formation_energy_with_fermi_level_at_valence_band_top_eV": {"0": -0.13}, "formation_energy_with_fermi_level_in_mid_gap_eV": -0.13, "growth_for_these_energies": {"favours_the_defect": "most", "chemical_potentials_from_elements_at_0_K_eV": {"Ca": -0.49, "Sr": 0.0}, "in_equilibrium_with": ["the phases into which the crystal would decompose, in its place", "solid CaO from the Materials Project", "solid SrO from the Materials Project"]}}, "ground_state": {"method": "r²SCAN", "program": "our DFT code", "energy_above_hull_meV_per_atom": 20, "magnetic_order": "none"}, "notes_on_the_results": {"notes": ["Its formation energy is below zero at every Fermi level, so either the crystal takes up this defect in bulk, or a competing phase that would limit it isn't listed.", "Aligned by the mean electrostatic potential, HSE06's valence-band top lies 0.73 eV below r²SCAN's, and its conduction-band bottom 0.37 eV above r²SCAN's, whose gap is 4.06 eV with the supercell's settings. Unless it is said below, a deep level stays put while those edges move, so its depth changes by that edge's shift.", "At a charge of 0, it has 6 O at 2.43 Å, where Sr had 6 O at 2.50 Å. At a charge of +1 the defect has the localised hole. 64% of its orbital is on one O, with 9% on another O nearby. The first O's 6 bonds to Ca, of 2.42 Å, lengthen by between 0.05 and 0.11 Å.", "These energies put the crystal 20 meV per atom above its competing phases of other formulas, which is within the functional's error, so it is taken as level with them, which narrows the chemical potentials' range or fixes them.", "The following capture's numbers are only for information, and aren't settled, since the energy of one of its two charges isn't. At a charge of +1 the defect can capture an electron from the conduction-band bottom, which frees 4.90 eV. The atoms then move, by 1.4 amu^½ Å in mass-weighted distance, and give 0.78 eV to phonons, so the emission peaks at 4.11 eV. Of that relaxation, 0.38 eV is the correction for the cell's size, mostly for the ions' polarisation beyond it. The motion and its forces are only those within the cell. By the forces that set off that motion, the phonons' mean energy is 52 meV, and so the Huang–Rhys factor is 15. That makes the band 0.47 eV wide at half its height in the cold, and 0.54 eV at 300 K. The two states' parabolas cross 5.4 eV up, which is the classical barrier to capture without light. Any error in HSE06's gap passes into these energies.", "A hole traps itself beside it by 0.27 eV, and in the perfect crystal by 0.26 eV, so the defect hardly binds it, and the energy and levels at a charge of +1 aren't counted.", "These numbers aren't settled, and are only for information. With the Fermi level at the valence-band top, the formation energy came out at 0.85 eV at a charge of +2 and −0.40 eV at +1. A localised carrier's energy is from an orbital of the distorted cell without it, and moves with its band edge from r²SCAN to HSE06. Counted from the valence-band top, the runs put the level (+1/0) at 0.27 eV."], "on_the_method": {"known_error": "This sort of defect wasn't checked systematically, but donors' levels deeper than 0.1 eV were 0.4 eV from measured ones on average, and anion vacancies' 0.6 eV; formation energies were 0.5 eV off for Schottky and Frenkel pairs, nearly all in halides, and a like calculation of neutral oxygen vacancies was 0.8 eV off."}}, "run_times": {"this_property": ["Our DFT code, r²SCAN single point (10 atoms, 81 k-points): 8 s on 4 vCPUs (AMD EPYC).", "Our DFT code, HSE06 single point (10 atoms, 36 k-points): 27 s on 16 vCPUs (AMD EPYC).", "Our DFT code, r²SCAN single point with band energies (10 atoms, 144 k-points, bands at 4 k-points): 10 s on 4 vCPUs (AMD EPYC).", "Our DFT code, r²SCAN DFPT Γ-point phonons, permittivity and Born charges with their ground state (10 atoms, 81 k-points, further k-points of its own for the field's response): 19 s on 16 vCPUs (AMD EPYC).", "pydefect, finite-size charge corrections, 16 runs: 2 to 3 s each on 4 vCPUs, summing to 34 s.", "Its runs, timed or not, include those on the perfect crystal, and any on an element, but not those behind its hull of competing phases."]}}